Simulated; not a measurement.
{"formula": "NbB2", "space_group": "P6/mmm", "property": "the formation energy and the cohesive energy", "method": {"name": "the RPA on formation and cohesion, starting from the crystal as relaxed in r²SCAN", "program": "VASP 6.6.1", "as_run": ["VASP calculated the energy by the RPA, with exact exchange, on r²SCAN's orbitals, for the structure that r²SCAN relaxed, and moved no atom."], "by_quantity": ["formation energy, cohesive energy: RPA"], "in_general": "Exact exchange plus correlation in the random-phase approximation (RPA), on r²SCAN's orbitals, for the relaxed crystal, its elements and most free atoms, without vibrations. It takes metals and magnets. In our tests it missed 41 measured formation enthalpies by 0.05 eV per atom on average, and r²SCAN by 0.07. Twelve light insulators' cohesive energies were 0.1 to 0.4 eV per atom below the measurements in Goldzak et al. (2022). VASP gives the exchange and correlation energies. In a second check, our DFT code repeats them for the crystal and most elements, but no free atom. Our own scripts combine and extrapolate runs with several cutoffs, k-meshes, boxes and frozen cores.", "caveats": ["The error is judged from the changes with the k-mesh and from tests against a second program. The cohesive energy's error also has an allowance for the free atoms, which is largest, and partly a guess, for an open d shell. Both errors leave out the RPA's own error.", "The RPA's orbitals, r²SCAN's and not PBEsol's, were chosen here partly because they matched measured energies and volumes slightly better, in tests that may have included this crystal."]}, "notes": ["VASP calculated the energy by the RPA, with exact exchange, on r²SCAN's orbitals, for the structure that r²SCAN relaxed, and moved no atom.", "The error is judged from the changes with the k-mesh and from tests against a second program. The cohesive energy's error also has an allowance for the free atoms, which is largest, and partly a guess, for an open d shell. Both errors leave out the RPA's own error. Between two forms of one formula the elements cancel, which usually leaves an error of 0.01 to 0.025 eV per atom. The calculations went as far as 150 k-points for NbB₂."], "values": {"formation_energy_by_the_RPA_in_eV_per_atom": -0.74, "cohesive_energy_by_the_RPA_in_eV_per_atom": 6.79}, "structure": {"cell": {"a": 3.103, "c": 3.322}, "sites": [["Nb", "1a", 0, 0, 0], ["B", "2d", "1/3", "2/3", 0.5]], "relaxed_in": "r²SCAN", "starting_structure": "a calculated one from the Materials Project"}, "notes_on_the_results": {"notes": ["Formation energy by the RPA: −0.74 ± 0.03 eV per atom, from bcc Nb (space group Im-3m) and α-rhombohedral B (space group R-3m), whose energies were found beforehand. Solid Nb and B are as r²SCAN+rVV10 relaxed them.", "r²SCAN itself gives a formation energy of −0.754 eV per atom.", "Cohesive energy by the RPA: 6.79 ± 0.10 eV per atom, from free atoms, without zero-point motion. For comparison, it gives 7.0 ± 0.3 for bcc Nb and 5.59 for α-rhombohedral B, in eV per atom.", "r²SCAN itself gives a cohesive energy of 7.03 eV per atom. On the same structure as the RPA, exact exchange alone gives 3.7 eV per atom."], "on_the_method": {"uncertainty_of_the_calculation": {"formation energy": "0.03 eV per atom", "cohesive energy": "0.1 eV per atom"}}}, "run_times": {"this_calculation": ["Choice of k-meshes: 1 s on 4 vCPUs (Intel Xeon).", "VASP, r²SCAN ground state (3 atoms, 18×18×18 k-mesh): 49 s on 16 vCPUs (AMD EPYC).", "VASP, RPA@r²SCAN total energy with its ground state (3 atoms, 3×3×3 k-mesh, 460 eV cutoff, all bands, 307 eV response cutoff): 65 s on 16 vCPUs (AMD EPYC).", "VASP, RPA@r²SCAN total energy at reduced cutoffs with its ground state, 3 runs (3 atoms, 380 eV cutoff, bands to 220 eV, 150 eV response cutoff): from 25 s (3×3×3 k-mesh) to 2.5 min (150 k-points) on 16 vCPUs (AMD EPYC), summing to 3.9 min.", "Together these used 93 vCPU-minutes."]}}